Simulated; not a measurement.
{"formula": "VWRhPt", "space_group": "Pmmm", "property": "Bader charges", "method": {"name": "r²SCAN, with Bader's analysis of the density", "program": "our DFT code", "known_error": "In our tests on over 100 crystals, our DFT code's and VASP's mean charges of an element differed by 0.01 e in the median, and by about 0.3 e at most, in perchlorates, where our DFT code's match a calculation with all the electrons."}, "notes": ["A Bader charge is not an oxidation state: in a salt it's usually smaller, and in an alloy it also counts how the atoms share the space.", "Our own script averages the atoms' charges, and gives any maximum of the density on a bond between two like atoms of a non-metal or metalloid to those atoms.", "Electrons between the atoms, as in an electride, count as an atom's unless the density has a maximum there.", "The values leave out spin–orbit coupling."], "values": {"mean_charges_e": {"V": 1.13, "W": 0.67, "Rh": -0.62, "Pt": -1.18}, "mean_basin_volumes_Å3": {"V": 9.4, "W": 14.4, "Rh": 15.4, "Pt": 18.0}}, "structure": {"cell": {"a": 3.798, "b": 3.85, "c": 3.91}, "sites": [["V", "1a", 0, 0, 0], ["W", "1f", 0.5, 0.5, 0], ["Rh", "1g", 0, 0.5, 0.5], ["Pt", "1d", 0.5, 0, 0.5]], "relaxed_in": "r²SCAN", "starting_structure": "a calculated one from the Alexandria database"}, "ground_state": {"method": "r²SCAN", "program": "our DFT code", "energy_above_hull_meV_per_atom": 66, "magnetic_order": "none"}, "run_times": {"this_property": ["Our DFT code, r²SCAN single point with Bader charges (4 atoms, 3,456 k-points): 39 s on 4 vCPUs (AMD EPYC)."]}}